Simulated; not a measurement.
{"film": "amorphous In–Ga–Zn oxide (In:Ga:Zn = 2:3:1)", "defect": "one H in an oxygen vacancy", "method": "Plane-wave PAW DFT in VASP 6.6.1, with the potentials In_d, Ga_d_GW, Zn, O and H, at 450 eV, in a periodic amorphous cell of about 72 metal atoms, made self-consistent at the one k-point (¼, ¼, ¼). Each run begins with a rough one in PBEsol, which in a charged cell gives a BRMIX warning, as it starts from neutral atoms. Every run is a single point at a structure that r²SCAN relaxed in our DFT code, in a cell that a learned potential had quenched. A defect's structure is a minimum from a search about one site. It needn't be the lowest there, nor its charge the stable one. The cell has one defect for about 100 O, and a uniform background cancels any charge. Its O are matched to the perfect film's by the least movement, which also names any vacant site, and a distance from the defect is from the nearest of that site and its H. r²SCAN and LAK are meta-GGAs, and HSE06 is a screened hybrid. A shift is a core electron's binding energy, as XPS sees it, less its element's mean in the perfect cell. An initial-state shift has no hole, and is that of the depth of r²SCAN's 1s level, for the metals too. A shift with the hole comes from the cost in total energy of taking an electron from one atom's O 1s, In 3d, Ga 2p or Zn 2p shell and out of the cell, while the valence electrons relax, without spin, and the atoms and the other core electrons are held. That cost less the 1s level's depth is set against its mean over eight O, or two atoms of that metal, drawn at random from the perfect cell, and the difference is added to the initial-state shift. A defect's cell is aligned with the perfect one on the levels of the half of the atoms that lie furthest from the defect. The atoms described are any hydroxyl's O, the nearest metal to any H on metal and, where electrons are trapped, the nearby metal or pair of metals whose spheres gain most s electrons in r²SCAN. Beside an H, those must also match the metals that hold the electrons in our DFT code. If that leaves no O or no metal, the most changed one is added, which is that within 4 Å whose 1s level the defect moves most, up or down. In, Ga and Zn count as bonded to O within 2.65, 2.35 and 2.5 Å, and to H within 2.45, 2.2 and 2.25, and H to O within 1.3.", "film's_making": "The film is modelled by 8 cubic, periodic and stoichiometric cells of 174 atoms, with no surface and no hydrogen of their own. A learned potential cooled each from a melt, at 10 K/ps from 1,900 to 700 K, at no pressure. r²SCAN relaxed the cells to zero pressure, though a cube keeps a shear stress of about 1 GPa, and aged them: it put a vacancy (neutral, and +2) or a proton at each O, or a hydride beside each metal atom, relaxed, undid that and relaxed again, and kept any form that was over 0.04 eV lower with no O–O or metal–metal bond. A wider search can still find lower ones. A sputtered or ALD film isn't made so, and its structure may differ.", "known_errors": "An initial-state shift can have the wrong sign beside a defect: in our first 450 or so defects, r²SCAN's hole added 0.4 to 1.0 eV at a hydroxyl, and took 0.3 to 1.0 eV from a metal with trapped electrons, 0.2 ± 0.1 from a hydride's metal and 0.1 ± 0.2 from an O beside a vacancy. Beside a charged defect that was alone, with no free carriers, the shifts would be roughly 0.2 eV higher for each positive charge and lower for each negative one, which can be 100% of them, and that isn't added. The few drawn atoms leave the zero of the shifts with a hole unsure by about 0.04 eV, or 8% of a shift of 0.5 eV. In five defects' cells, a cutoff of 600 eV or four k-points moved r²SCAN's shifts by at most 0.01 eV, or 2% of their mean size. Between gases, such shifts were within about 5% of those of PySCF with all electrons, though each metal had only two or three gases. No larger cell was tried, and no second code has repeated a film.", "lab_check": "Against hydroxyls' measured O 1s shifts in eight crystalline hydroxides and oxyhydroxides, r²SCAN's were 14% (0.16 eV) off on average, mostly too small, which passes our bar of 25%. LAK's and HSE06's were 12% off. In amorphous InGaZnO₄, ZnGa₂O₄ and ZnAl₂O₄, seven separations of O 1s from a metal's line, less the same in that metal's own oxide, were 92% (0.23 eV) off in r²SCAN, which misses that bar, though the sources themselves scatter by 0.1 to 0.3 eV. The shifts of metal–metal bonds in GaSe and InSe had the right sign and were 33% too small, but are too few for a test. No shift at a vacancy or a hydride was checked.", "series": "XPS shifts: single H atoms in oxygen vacancies in amorphous In–Ga–Zn oxide (In:Ga:Zn = 2:3:1)", "cell": {"name": "cell 2, site 158", "atoms_with_no_defect": "In24 Ga36 Zn12 O102", "side_Å": 12.98, "film's_density_g/cm³": 5.81}, "charge": "+1", "hydrogen_is": "H on metal", "metals_about_the_vacant_site_in_the_perfect_film": "In2Ga", "atoms_within_4_Å_of_the_defect_or_described_below,_by_their_numbers_in_this_cell,_xyz_in_Å": "the vacant site: -0.14 -0.23 0.35; H 173: 0.00 0.00 0.00; Ga 43: -1.21 1.05 -0.01; In 1: 1.85 -0.03 -0.41; O 78: 1.80 -0.73 1.62; O 97: -2.58 -0.12 0.51; O 127: 1.12 -1.34 -2.05; O 150: -1.85 0.91 -1.76; O 133: -0.66 2.64 0.62; O 131: 0.89 1.61 2.76; O 72: 2.34 1.58 -1.58; In 23: 0.22 -0.14 3.67; O 146: 1.56 -3.24 0.22; In 4: -3.04 -0.81 -1.57; O 151: -1.15 -3.52 -0.40; O 89: -1.82 -0.17 3.50; Ga 35: 2.59 0.84 2.46; O 154: 3.36 1.29 0.82; O 160: 3.31 -1.64 -0.66; Ga 25: 2.93 -2.28 1.19; O 145: -0.10 3.00 -2.54; Ga 30: 2.03 -2.99 -1.55; Zn 65: -0.88 -3.05 -2.36", "about_this_form": ["The perfect film here is a lower form of the cell, to which the search for this defect led, though the drawn atoms are the first form's."], "atoms": [{"line": "O 1s of atom 97", "is": "the most changed O within 4 Å", "neighbours_(and_how_many_O_each_metal_has)": "Ga at 1.81 Å (4 O), Ga at 1.87 Å (3 O), In at 2.24 Å (5 O)", "from_the_defect_Å": 2.45, "in_the_perfect_film": "Ga at 1.78 Å (4 O), Ga at 1.89 Å (4 O), In at 2.17 Å (5 O)", "moved_from_there_Å": 0.17, "initial-state_shift_in_r²SCAN_eV": 0.3, "of_which_the_change_from_the_perfect_film_eV": 0.31, "shift_with_the_hole_eV": {"r²SCAN": 0.4, "LAK": 0.39, "HSE06": 0.43}}, {"line": "Ga 2p of atom 43", "is": "the nearest metal to an H on metal", "neighbours": "O at 1.79, 1.87 and 1.87 Å; H at 1.60 Å; nearest metal In at 3.04 Å", "from_the_defect_Å": 1.6, "in_the_perfect_film": "O at 1.80, 1.81, 1.85 and 1.89 Å; nearest metal In at 3.01 Å", "moved_from_there_Å": 0.14, "initial-state_shift_in_r²SCAN_eV": 0.31, "of_which_the_change_from_the_perfect_film_eV": 0.56, "shift_with_the_hole_eV": {"r²SCAN": 0.22, "LAK": 0.16, "HSE06": 0.22}}], "other_atoms_within_4_Å": {"columns": "the atom (and its neighbours), its distance from the defect in Å, its initial-state shift in r²SCAN, and the change in that from the perfect film, in eV", "rows": ["In 1 (5 O and 1 H, was 6 O) 1.89 0.20 0.32", "O 78 (InGa2, was In2Ga2) 2.37 -0.29 -0.04", "O 127 (InGa2) 2.70 0.16 0.15", "O 150 (InGa2) 2.71 0.25 0.09", "O 133 (InGa2) 2.79 -0.23 0.14", "O 131 (InGa2) 3.20 0.04 0.30", "O 72 (In2Ga) 3.24 -0.20 0.06", "In 23 (5 O) 3.34 0.23 0.07", "O 146 (Ga3) 3.46 -0.28 -0.07", "In 4 (5 O) 3.52 0.17 0.11", "O 151 (InGaZn) 3.52 -0.27 -0.01", "O 89 (In2Zn) 3.57 -0.24 0.04", "Ga 35 (5 O) 3.61 -0.07 0.20", "O 154 (In2GaZn) 3.69 -0.02 0.12", "O 160 (In2Ga2) 3.76 0.22 0.00", "Ga 25 (6 O) 3.78 -0.23 -0.04", "O 145 (InGa2) 3.93 0.17 0.01", "Ga 30 (5 O) 3.93 0.18 -0.02", "Zn 65 (4 O) 3.95 0.22 0.01"]}, "initial-state_shifts_in_r²SCAN_of_the_cell's_101_O": {"mean_change_from_the_perfect_film_of_the_13_within_4_Å_eV": 0.08, "greatest_eV": {"here": 1.11, "at_the_same_sites_in_the_perfect_film": 1.07}, "number_over_+0.8_eV": {"here": 3, "at_the_same_sites_in_the_perfect_film": 3}}, "rough_addition_to_the_shifts_beside_the_defect_if_it_were_alone,_with_no_background_or_free_carriers,_as_a_point_charge_in_the_film's_calculated_static_permittivity_eV": 0.2, "mean_seconds_for_one_hole_on_16_vCPUs,_with_the_last_two_starting_from_r²SCAN's_orbitals": {"the start in PBEsol": 312, "r²SCAN": 439, "LAK": 616, "HSE06": 3337}, "run_times": ["r²SCAN ground state, with core levels and field gradients, in VASP, 2 runs (174 atoms): 628 to 744 s each on 16 vCPUs (AMD EPYC).", "single points with a core hole in r²SCAN, then LAK, then HSE06, in VASP, 2 runs (174 atoms): 3,810 to 5,604 s each on 16 vCPUs (AMD EPYC).", "LAK ground state, with core levels and field gradients, in VASP (174 atoms): 994 s on 16 vCPUs (Intel Xeon).", "HSE06 ground state, with core levels and field gradients, in VASP (174 atoms): 2,650 s on 16 vCPUs (AMD EPYC)."]}